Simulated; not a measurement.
{"formula": "Cr3Ti3Nb2O16", "space_group": "P1", "property": "band gap", "method": {"name": "HSE06, without phonons or spin–orbit coupling", "program": "dft", "known_error": "In our tests on 44 magnetic insulators of 3d metals, HSE06 missed the measured gap, mostly an edge of absorption, by 0.7 eV on average, and was usually too wide."}, "notes": ["The least direct gap is taken within one spin.", "HSE06 can hold up moments and open a false gap in a compound that is really a metal, as many with one d electron or a mixed valence are.", "Coordinates of k are in the reciprocal axes of the conventional cell.", "The remaining notes are on the crystal's structure and ground state.", "r²SCAN+U can choose the wrong magnetic order, or give one to a crystal that really has none."], "caution": "The crystal's structure or ground state is in some doubt; see the notes after the results.", "values": {"band_gap_eV": 1.94, "gap_type": "indirect, but nearly direct", "valence_top_at": "zone-boundary point k = (0.5, 0, 0)", "conduction_bottom_at": "zone-boundary point k = (0, 0.5, −0.5)", "least_direct_gap_eV": 1.95, "least_direct_gap_at": "zone-boundary point k = (0, 0.5, 0)", "sizes_of_the_largest_moments_within_atomic_spheres_μB": {"Cr": 2.42}}, "structure": {"cell": {"a": 5.869, "b": 5.9, "c": 9.233, "alpha": 90.34, "beta": 90.86, "gamma": 119.73}, "sites": [["Cr", "1a", 0, 0, 0], ["Cr", "1a", 0.0145, 0.5016, 0.0127], ["Cr", "1a", 0.1745, 0.8231, 0.4996], ["Ti", "1a", 0.4932, 0.4854, 0.0052], ["Ti", "1a", 0.6684, 0.3129, 0.5102], ["Ti", "1a", 0.6585, 0.8162, 0.5113], ["Nb", "1a", 0.1522, 0.3044, 0.2879], ["Nb", "1a", 0.4874, 0.9868, 0.7896], ["O", "1a", 0.0043, 0.4819, 0.3909], ["O", "1a", 0.1603, 0.3357, 0.899], ["O", "1a", 0.1706, 0.829, 0.8915], ["O", "1a", 0.3117, 0.6188, 0.1272], ["O", "1a", 0.3175, 0.1897, 0.126], ["O", "1a", 0.3626, 0.1372, 0.6278], ["O", "1a", 0.3617, 0.7008, 0.6289], ["O", "1a", 0.4904, 0.4816, 0.3912], ["O", "1a", 0.5113, -0.0091, 0.3965], ["O", "1a", 0.657, 0.8247, 0.8911], ["O", "1a", 0.6616, 0.3174, 0.8926], ["O", "1a", 0.7946, 0.133, 0.6298], ["O", "1a", 0.8375, 0.6549, 0.5994], ["O", "1a", 0.8445, 0.6629, 0.0947], ["O", "1a", 0.8833, 0.1915, 0.1268], ["O", "1a", 0.9999, 0.9882, 0.389]], "relaxed_in": "r²SCAN+U (U = 1 eV on Cr and 1.4 eV on Ti)", "starting_structure": "a calculated one from the Materials Project"}, "ground_state": {"method": "r²SCAN+U", "program": "dft", "energy_above_hull_meV_per_atom": 113, "band_gap_eV": 0.5, "magnetic_order": "ferromagnetic", "kind_of_order_is_decided_in_this_method": false}, "notes_on_the_results": {"notes": ["Both edges belong to the majority spin.", "The remaining notes are on the crystal's structure and ground state.", "The magnetic order is undecided, since the lowest states are too close to rank with confidence.", "The gap depends on the order: in r²SCAN+U and on the same k-points, another state, with opposed spins and no net moment, has a gap that is 0.05 eV wider."]}, "run_times": {"this_property": ["HSE06 single point with band energies (24 atoms, 32 k-points, bands at 6 k-points, spin-polarised): 99 s on 16 vCPUs (AMD EPYC)."]}}